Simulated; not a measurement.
{"formula": "MgV2(PO4)2", "space_group": "C2/c", "property": "effective masses", "method": {"name": "r²SCAN+U without spin–orbit coupling or phonons, as the bare bands' conductivity masses, averaged over each edge's carriers at 300 K", "program": "The DFT code and BoltzTraP2 26.3.1"}, "notes": ["A carrier's mass is the harmonic mean over directions.", "The distance to the next band is the least at one k-point, among the states within 0.1 eV of the edge.", "The moments are held in their order, which a real crystal may have lost at 300 K. Another order, even of nearly the same energy, can halve or double a heavy mass.", "Values are capped at 50 mₑ. A heavier mass is only rough, and the interpolation's noise can make it far too light.", "These masses can depend strongly on the U, and with the same U two codes differed by a quarter in one of our tests. Real carriers in such a crystal may hop as small polarons, which are left out.", "The remaining notes are on the crystal's structure and ground state.", "In our tests on oxides, the gap in r²SCAN with a U missed measured ones by 0.5 eV on average, and was about as often too wide as too narrow.", "r²SCAN+U can choose the wrong magnetic order, or give one to a crystal that really has none."], "caution": "Some of these results are doubtful; see the notes after them.", "values": {"electron_mass_mₑ": 1.3, "electron_masses_by_direction_mₑ": {"along b": 0.57, "at 10° from [101]": 3.1, "at 6° from [10−1]": 5.4}, "electron_density_of_states_mass_mₑ": 1.5, "effective_density_of_conduction_states_at_300_K_per_cm3": 4.5e+19, "distance_to_the_next_conduction_band_of_its_spin_eV": 0.0, "hole_mass_mₑ": "over 50", "hole_masses_by_direction_mₑ": {"along b": "over 50", "along [101]": "over 50", "at 5° from [10−1]": "over 50"}, "hole_density_of_states_mass_mₑ": 20, "effective_density_of_valence_states_at_300_K_per_cm3": 2.2e+21, "distance_to_the_next_valence_band_of_its_spin_eV": 0.0}, "structure": {"cell": {"a": 16.034, "b": 4.732, "c": 17.266, "beta": 116.2}, "sites": [["Mg", "8f", 0.1661, 0.1527, 0.1663], ["V", "4c", 0.25, 0.25, 0], ["V", "4e", 0, 0.1703, 0.25], ["V", "8f", 0.0898, 0.2184, 0.4603], ["P", "8f", 0.0219, 0.2942, 0.6202], ["P", "8f", 0.225, 0.2074, 0.368], ["O", "8f", 0.0431, 0.3838, 0.1361], ["O", "8f", 0.0581, 0.1383, 0.7058], ["O", "8f", 0.0737, 0.1589, 0.573], ["O", "8f", 0.0846, 0.2733, 0.9391], ["O", "8f", 0.1246, 0.2137, 0.3564], ["O", "8f", 0.2205, 0.108, 0.5517], ["O", "8f", 0.2325, 0.3292, 0.2891], ["O", "8f", 0.2343, 0.4071, 0.1118]], "relaxed_in": "r²SCAN+U (U = 1 eV on V)", "starting_structure": "a calculated one from the Materials Project"}, "ground_state": {"method": "r²SCAN+U", "program": "dft", "energy_above_hull_meV_per_atom": 67, "magnetic_order": "antiferromagnetic"}, "notes_on_the_results": {"notes": ["Holes: 170 mₑ along b, 270 along [101] and over 32000 at 5° from [10−1], with a harmonic mean of 310. Their density-of-states mass, with all bands and valleys, is 19.6 mₑ. At the edge's own wavevector, the next band of its spin lies 0.01 eV lower. Among the states within 0.1 eV of the edge, that vertical distance falls to zero.", "The magnetic cell is twice as large as the crystal's primitive cell. That folds the bands, so the next band can be the same one, brought from another wavevector."], "on_the_method": {"known_error": "We have no test on magnets or on bands as narrow as its holes', whose masses depend strongly on the functional and the U, and whose real carriers often hop as small polarons."}}, "run_times": {"this_property": ["r²SCAN+U single point with band energies, 7 runs (104 atoms, 50 k-points, spin-polarised): from 3.5 min (bands at 18 k-points) to 19 min (bands at 160 k-points) on 16 vCPUs, summing to 81 min.", "BoltzTraP2, band interpolation and Boltzmann transport (104 atoms, 28 bands, 247 irreducible k-points): 5 s on 4 vCPUs (AMD EPYC).", "Together these used 22 vCPU-hours."]}}